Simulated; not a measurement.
{"series": "on several surfaces: Sn(iPr)(NMe₂)₃ binds at X–H and loses NMe₂ as HNMe₂", "what_changes": "the surface", "about": "These values are gathered from the members' own records, and the series may have further members that aren't given here. A pair of members is compared in the methods that have both. The methods disagree on it if two put it in opposite orders, each by more than any stated margin, and it's otherwise too close to tell if one is within that margin. Signs are counted likewise. A percentage is null where the mean size is within the margin. Agreement between methods doesn't show that they're right.", "quantities": [{"quantity": "the barrier from the lowest earlier minimum on the surface to the saddle, in eV", "methods_and_checks": ["Plane-wave PAW DFT on slabs in the DFT code, with no zero-point terms. A learned potential proposed the structures, r²SCAN+rVV10 converged them, and any other method is a single point on those. This sort of step missed our check against measurements. Against 4 measured apparent activation energies, of silanes with silica's OH and of water with Al–CH₃, with zero-point terms added, r²SCAN+rVV10 was off by 0.27 eV on average (31% of their mean size), and too low in 2. On the same structures the error was 0.26 eV (30%) in HSE06-D3(BJ), 0.28 eV (33%) in rev-vdW-DF2, 0.48 eV (56%) in RPBE. Of 5 differences over 0.3 eV between those cases, r²SCAN+rVV10 had the right sign in 3, and was off by 0.45 eV (55%) on average. One reference was measured in supercritical CO₂, and one is our slope through two measured rates. No barrier of a metal precursor, or on a nitride, was checked. As a rough test of energies, one molecule's ligand exchanges in r²SCAN+rVV10 released this share of a whole cycle's measured heat, which includes the film's condensation: 72% for Al₂O₃. RPBE has no dispersion term, so can put a state that dispersion binds, as it does a large adsorbed molecule, far too high. The methods' agreement is therefore also counted without it."], "members": [{"member": "hydroxylated bixbyite In₂O₃(111), with 3.4 bridging OH per nm²", "note": "Its own record lists a doubt. Its largest rise ends at a product far above its lowest.", "r²SCAN+rVV10": 0.04, "HSE06-D3(BJ)": 0.09, "rev-vdW-DF2": 0.01, "RPBE": 0.02}, {"member": "hydroxylated rutile SnO₂(110), with 4.7 terminal OH and 4.7 bridging OH per nm²", "note": "Its own record lists a doubt.", "r²SCAN+rVV10": 0.06, "HSE06-D3(BJ)": 0.08, "rev-vdW-DF2": 0.04, "RPBE": 0.09}, {"member": "hydroxylated wurtzite ZnO(0001), with 5.6 bridging OH per nm²", "note": "Its own record lists a doubt. Its largest rise ends at a product far above its lowest.", "r²SCAN+rVV10": 0.22, "HSE06-D3(BJ)": 0.18, "rev-vdW-DF2": 0.11, "RPBE": -0.03}, {"member": "hydroxylated β-Ga₂O₃(010), with 5.8 terminal OH and 5.8 bridging OH per nm²", "note": "Its own record lists a doubt.", "r²SCAN+rVV10": 0.16, "HSE06-D3(BJ)": 0.21, "rev-vdW-DF2": 0.12, "RPBE": 0.31, "ωB97M-V": 0.31}], "agreement": {"margin": 0.03, "all methods but RPBE": {"on_each_member's_sign": {"agree": 3, "disagree": 0, "too_close_to_tell": 1}, "on_each_pair's_order": {"agree": 4, "disagree": 0, "too_close_to_tell": 2}}, "all methods": {"on_each_member's_sign": {"agree": 2, "disagree": 0, "too_close_to_tell": 2}, "on_each_pair's_order": {"agree": 2, "disagree": 3, "too_close_to_tell": 1}}, "HSE06-D3(BJ) against r²SCAN+rVV10": {"on_each_member's_sign": {"agree": 4, "disagree": 0}, "on_each_pair's_order": {"agree": 4, "disagree": 0, "too_close_to_tell": 2}, "mean_difference": 0.02, "mean_absolute_difference_as_percent_of_the_mean_size": 33.3, "mean_absolute_difference_in_changes_between_members_as_percent_of_their_mean_size": 46.9}, "rev-vdW-DF2 against r²SCAN+rVV10": {"on_each_member's_sign": {"agree": 3, "disagree": 0, "too_close_to_tell": 1}, "on_each_pair's_order": {"agree": 4, "disagree": 0, "too_close_to_tell": 2}, "mean_difference": -0.05, "mean_absolute_difference_as_percent_of_the_mean_size": 41.7, "mean_absolute_difference_in_changes_between_members_as_percent_of_their_mean_size": 43.8}, "RPBE against r²SCAN+rVV10": {"on_each_member's_sign": {"agree": 2, "disagree": 0, "too_close_to_tell": 2}, "on_each_pair's_order": {"agree": 2, "disagree": 3, "too_close_to_tell": 1}, "mean_difference": -0.0225, "mean_absolute_difference_as_percent_of_the_mean_size": 93.8, "mean_absolute_difference_in_changes_between_members_as_percent_of_their_mean_size": 195.3}}}, {"quantity": "the largest rise on the whole way from the reactants to the products, any desorption included, in eV", "methods_and_checks": ["Plane-wave PAW DFT on slabs in the DFT code, with no zero-point terms. A learned potential proposed the structures, r²SCAN+rVV10 converged them, and any other method is a single point on those. This sort of step missed our check against measurements. Against 4 measured apparent activation energies, of silanes with silica's OH and of water with Al–CH₃, with zero-point terms added, r²SCAN+rVV10 was off by 0.27 eV on average (31% of their mean size), and too low in 2. On the same structures the error was 0.26 eV (30%) in HSE06-D3(BJ), 0.28 eV (33%) in rev-vdW-DF2, 0.48 eV (56%) in RPBE. Of 5 differences over 0.3 eV between those cases, r²SCAN+rVV10 had the right sign in 3, and was off by 0.45 eV (55%) on average. One reference was measured in supercritical CO₂, and one is our slope through two measured rates. No barrier of a metal precursor, or on a nitride, was checked. As a rough test of energies, one molecule's ligand exchanges in r²SCAN+rVV10 released this share of a whole cycle's measured heat, which includes the film's condensation: 72% for Al₂O₃. RPBE has no dispersion term, so can put a state that dispersion binds, as it does a large adsorbed molecule, far too high. The methods' agreement is therefore also counted without it."], "members": [{"member": "hydroxylated bixbyite In₂O₃(111), with 3.4 bridging OH per nm²", "note": "Its own record lists a doubt. Its largest rise ends at a product far above its lowest.", "r²SCAN+rVV10": 0.9, "HSE06-D3(BJ)": 0.79, "rev-vdW-DF2": 0.71, "RPBE": 0.74}, {"member": "hydroxylated rutile SnO₂(110), with 4.7 terminal OH and 4.7 bridging OH per nm²", "note": "Its own record lists a doubt.", "r²SCAN+rVV10": 0.61, "HSE06-D3(BJ)": 0.5, "rev-vdW-DF2": 0.49, "RPBE": 0.67}, {"member": "hydroxylated wurtzite ZnO(0001), with 5.6 bridging OH per nm²", "note": "Its own record lists a doubt. Its largest rise ends at a product far above its lowest.", "r²SCAN+rVV10": 0.75, "HSE06-D3(BJ)": 0.6, "rev-vdW-DF2": 0.59, "RPBE": 0.65}, {"member": "hydroxylated β-Ga₂O₃(010), with 5.8 terminal OH and 5.8 bridging OH per nm²", "note": "Its own record lists a doubt.", "r²SCAN+rVV10": 0.47, "HSE06-D3(BJ)": 0.23, "rev-vdW-DF2": 0.33, "RPBE": 0.95, "ωB97M-V": 0.38}], "agreement": {"margin": 0.03, "all methods but RPBE": {"on_each_member's_sign": {"agree": 4, "disagree": 0}, "on_each_pair's_order": {"agree": 6, "disagree": 0}}, "all methods": {"on_each_member's_sign": {"agree": 4, "disagree": 0}, "on_each_pair's_order": {"agree": 2, "disagree": 3, "too_close_to_tell": 1}}, "HSE06-D3(BJ) against r²SCAN+rVV10": {"on_each_member's_sign": {"agree": 4, "disagree": 0}, "on_each_pair's_order": {"agree": 6, "disagree": 0}, "mean_difference": -0.152, "mean_absolute_difference_as_percent_of_the_mean_size": 22.3, "mean_absolute_difference_in_changes_between_members_as_percent_of_their_mean_size": 30.1}, "rev-vdW-DF2 against r²SCAN+rVV10": {"on_each_member's_sign": {"agree": 4, "disagree": 0}, "on_each_pair's_order": {"agree": 6, "disagree": 0}, "mean_difference": -0.153, "mean_absolute_difference_as_percent_of_the_mean_size": 22.3, "mean_absolute_difference_in_changes_between_members_as_percent_of_their_mean_size": 16.1}, "RPBE against r²SCAN+rVV10": {"on_each_member's_sign": {"agree": 4, "disagree": 0}, "on_each_pair's_order": {"agree": 2, "disagree": 3, "too_close_to_tell": 1}, "mean_difference": 0.07, "mean_absolute_difference_as_percent_of_the_mean_size": 29.3, "mean_absolute_difference_in_changes_between_members_as_percent_of_their_mean_size": 145.5}}}, {"quantity": "the saddle's energy from the gas, in eV", "methods_and_checks": ["Plane-wave PAW DFT on slabs in the DFT code, with no zero-point terms. A learned potential proposed the structures, r²SCAN+rVV10 converged them, and any other method is a single point on those. This sort of step missed our check against measurements. Against 4 measured apparent activation energies, of silanes with silica's OH and of water with Al–CH₃, with zero-point terms added, r²SCAN+rVV10 was off by 0.27 eV on average (31% of their mean size), and too low in 2. On the same structures the error was 0.26 eV (30%) in HSE06-D3(BJ), 0.28 eV (33%) in rev-vdW-DF2, 0.48 eV (56%) in RPBE. Of 5 differences over 0.3 eV between those cases, r²SCAN+rVV10 had the right sign in 3, and was off by 0.45 eV (55%) on average. One reference was measured in supercritical CO₂, and one is our slope through two measured rates. No barrier of a metal precursor, or on a nitride, was checked. As a rough test of energies, one molecule's ligand exchanges in r²SCAN+rVV10 released this share of a whole cycle's measured heat, which includes the film's condensation: 72% for Al₂O₃. RPBE has no dispersion term, so can put a state that dispersion binds, as it does a large adsorbed molecule, far too high. The methods' agreement is therefore also counted without it."], "members": [{"member": "hydroxylated bixbyite In₂O₃(111), with 3.4 bridging OH per nm²", "note": "Its own record lists a doubt. Its largest rise ends at a product far above its lowest.", "r²SCAN+rVV10": -1.76, "HSE06-D3(BJ)": -1.67, "rev-vdW-DF2": -1.39, "RPBE": 0.74}, {"member": "hydroxylated rutile SnO₂(110), with 4.7 terminal OH and 4.7 bridging OH per nm²", "note": "Its own record lists a doubt.", "r²SCAN+rVV10": -1.11, "HSE06-D3(BJ)": -1.12, "rev-vdW-DF2": -1.02, "RPBE": 0.67}, {"member": "hydroxylated wurtzite ZnO(0001), with 5.6 bridging OH per nm²", "note": "Its own record lists a doubt. Its largest rise ends at a product far above its lowest.", "r²SCAN+rVV10": -2.02, "HSE06-D3(BJ)": -1.95, "rev-vdW-DF2": -1.58, "RPBE": 0.62}, {"member": "hydroxylated β-Ga₂O₃(010), with 5.8 terminal OH and 5.8 bridging OH per nm²", "note": "Its own record lists a doubt.", "r²SCAN+rVV10": -1.3, "HSE06-D3(BJ)": -1.15, "rev-vdW-DF2": -1.15, "RPBE": 0.95, "ωB97M-V": -1.07}], "agreement": {"margin": 0.03, "all methods but RPBE": {"on_each_member's_sign": {"agree": 4, "disagree": 0}, "on_each_pair's_order": {"agree": 5, "disagree": 0, "too_close_to_tell": 1}}, "all methods": {"on_each_member's_sign": {"agree": 0, "disagree": 4}, "on_each_pair's_order": {"agree": 4, "disagree": 2}}, "HSE06-D3(BJ) against r²SCAN+rVV10": {"on_each_member's_sign": {"agree": 4, "disagree": 0}, "on_each_pair's_order": {"agree": 5, "disagree": 0, "too_close_to_tell": 1}, "mean_difference": 0.075, "mean_absolute_difference_as_percent_of_the_mean_size": 5.2, "mean_absolute_difference_in_changes_between_members_as_percent_of_their_mean_size": 15.7}, "rev-vdW-DF2 against r²SCAN+rVV10": {"on_each_member's_sign": {"agree": 4, "disagree": 0}, "on_each_pair's_order": {"agree": 6, "disagree": 0}, "mean_difference": 0.263, "mean_absolute_difference_as_percent_of_the_mean_size": 17.0, "mean_absolute_difference_in_changes_between_members_as_percent_of_their_mean_size": 39.8}, "RPBE against r²SCAN+rVV10": {"on_each_member's_sign": {"agree": 0, "disagree": 4}, "on_each_pair's_order": {"agree": 4, "disagree": 2}, "mean_difference": 2.29, "mean_absolute_difference_as_percent_of_the_mean_size": 148.1, "mean_absolute_difference_in_changes_between_members_as_percent_of_their_mean_size": 88.7}}}, {"quantity": "the adsorption energy, in eV", "methods_and_checks": ["Plane-wave PAW DFT on slabs in the DFT code, with no zero-point terms. A learned potential proposed the structures, r²SCAN+rVV10 converged them, and any other method is a single point on those. This sort of step missed our check against measurements. Against 4 measured apparent activation energies, of silanes with silica's OH and of water with Al–CH₃, with zero-point terms added, r²SCAN+rVV10 was off by 0.27 eV on average (31% of their mean size), and too low in 2. On the same structures the error was 0.26 eV (30%) in HSE06-D3(BJ), 0.28 eV (33%) in rev-vdW-DF2, 0.48 eV (56%) in RPBE. Of 5 differences over 0.3 eV between those cases, r²SCAN+rVV10 had the right sign in 3, and was off by 0.45 eV (55%) on average. One reference was measured in supercritical CO₂, and one is our slope through two measured rates. No barrier of a metal precursor, or on a nitride, was checked. As a rough test of energies, one molecule's ligand exchanges in r²SCAN+rVV10 released this share of a whole cycle's measured heat, which includes the film's condensation: 72% for Al₂O₃. RPBE has no dispersion term, so can put a state that dispersion binds, as it does a large adsorbed molecule, far too high. The methods' agreement is therefore also counted without it."], "members": [{"member": "hydroxylated bixbyite In₂O₃(111), with 3.4 bridging OH per nm²", "note": "Its own record lists a doubt. In its adsorbed state a bond of the surface's own has already changed. Its largest rise ends at a product far above its lowest.", "r²SCAN+rVV10": -1.8, "HSE06-D3(BJ)": -1.77, "rev-vdW-DF2": -1.4, "RPBE": 0.72}, {"member": "hydroxylated rutile SnO₂(110), with 4.7 terminal OH and 4.7 bridging OH per nm²", "note": "Its own record lists a doubt.", "r²SCAN+rVV10": -1.17, "HSE06-D3(BJ)": -1.2, "rev-vdW-DF2": -1.07, "RPBE": 0.58}, {"member": "hydroxylated wurtzite ZnO(0001), with 5.6 bridging OH per nm²", "note": "Its own record lists a doubt. Its largest rise ends at a product far above its lowest.", "r²SCAN+rVV10": -2.24, "HSE06-D3(BJ)": -2.13, "rev-vdW-DF2": -1.69, "RPBE": 0.65}, {"member": "hydroxylated β-Ga₂O₃(010), with 5.8 terminal OH and 5.8 bridging OH per nm²", "note": "Its own record lists a doubt.", "r²SCAN+rVV10": -1.46, "HSE06-D3(BJ)": -1.36, "rev-vdW-DF2": -1.27, "RPBE": 0.64, "ωB97M-V": -1.38}], "agreement": {"margin": 0.03, "all methods but RPBE": {"on_each_member's_sign": {"agree": 4, "disagree": 0}, "on_each_pair's_order": {"agree": 6, "disagree": 0}}, "all methods": {"on_each_member's_sign": {"agree": 0, "disagree": 4}, "on_each_pair's_order": {"agree": 1, "disagree": 4, "too_close_to_tell": 1}}, "HSE06-D3(BJ) against r²SCAN+rVV10": {"on_each_member's_sign": {"agree": 4, "disagree": 0}, "on_each_pair's_order": {"agree": 6, "disagree": 0}, "mean_difference": 0.0525, "mean_absolute_difference_as_percent_of_the_mean_size": 4.0, "mean_absolute_difference_in_changes_between_members_as_percent_of_their_mean_size": 13.8}, "rev-vdW-DF2 against r²SCAN+rVV10": {"on_each_member's_sign": {"agree": 4, "disagree": 0}, "on_each_pair's_order": {"agree": 6, "disagree": 0}, "mean_difference": 0.31, "mean_absolute_difference_as_percent_of_the_mean_size": 18.6, "mean_absolute_difference_in_changes_between_members_as_percent_of_their_mean_size": 43.9}, "RPBE against r²SCAN+rVV10": {"on_each_member's_sign": {"agree": 0, "disagree": 4}, "on_each_pair's_order": {"agree": 1, "disagree": 4, "too_close_to_tell": 1}, "mean_difference": 2.31, "mean_absolute_difference_as_percent_of_the_mean_size": 138.8, "mean_absolute_difference_in_changes_between_members_as_percent_of_their_mean_size": 108.2}}}, {"quantity": "the reaction energy, in eV", "methods_and_checks": ["Plane-wave PAW DFT on slabs in the DFT code, with no zero-point terms. A learned potential proposed the structures, r²SCAN+rVV10 converged them, and any other method is a single point on those. This sort of step missed our check against measurements. Against 4 measured apparent activation energies, of silanes with silica's OH and of water with Al–CH₃, with zero-point terms added, r²SCAN+rVV10 was off by 0.27 eV on average (31% of their mean size), and too low in 2. On the same structures the error was 0.26 eV (30%) in HSE06-D3(BJ), 0.28 eV (33%) in rev-vdW-DF2, 0.48 eV (56%) in RPBE. Of 5 differences over 0.3 eV between those cases, r²SCAN+rVV10 had the right sign in 3, and was off by 0.45 eV (55%) on average. One reference was measured in supercritical CO₂, and one is our slope through two measured rates. No barrier of a metal precursor, or on a nitride, was checked. As a rough test of energies, one molecule's ligand exchanges in r²SCAN+rVV10 released this share of a whole cycle's measured heat, which includes the film's condensation: 72% for Al₂O₃. RPBE has no dispersion term, so can put a state that dispersion binds, as it does a large adsorbed molecule, far too high. The methods' agreement is therefore also counted without it."], "members": [{"member": "hydroxylated bixbyite In₂O₃(111), with 3.4 bridging OH per nm²", "note": "Its own record lists a doubt. Its largest rise ends at a product far above its lowest.", "r²SCAN+rVV10": -2.04, "HSE06-D3(BJ)": -2.07, "rev-vdW-DF2": -1.59, "RPBE": -0.03}, {"member": "hydroxylated rutile SnO₂(110), with 4.7 terminal OH and 4.7 bridging OH per nm²", "note": "Its own record lists a doubt.", "r²SCAN+rVV10": -1.22, "HSE06-D3(BJ)": -1.32, "rev-vdW-DF2": -1.1, "RPBE": -0.11}, {"member": "hydroxylated wurtzite ZnO(0001), with 5.6 bridging OH per nm²", "note": "Its own record lists a doubt. In RPBE another of its products lies lower. Its largest rise ends at a product far above its lowest.", "r²SCAN+rVV10": -2.22, "HSE06-D3(BJ)": -2.13, "rev-vdW-DF2": -1.7, "RPBE": 0.14}, {"member": "hydroxylated β-Ga₂O₃(010), with 5.8 terminal OH and 5.8 bridging OH per nm²", "note": "Its value was withheld."}], "agreement": {"margin": 0.03, "all methods but RPBE": {"on_each_member's_sign": {"agree": 3, "disagree": 0}, "on_each_pair's_order": {"agree": 3, "disagree": 0}}, "all methods": {"on_each_member's_sign": {"agree": 1, "disagree": 1, "too_close_to_tell": 1}, "on_each_pair's_order": {"agree": 0, "disagree": 3}}, "HSE06-D3(BJ) against r²SCAN+rVV10": {"on_each_member's_sign": {"agree": 3, "disagree": 0}, "on_each_pair's_order": {"agree": 3, "disagree": 0}, "mean_difference": -0.0133, "mean_absolute_difference_as_percent_of_the_mean_size": 4.0, "mean_absolute_difference_in_changes_between_members_as_percent_of_their_mean_size": 19.0}, "rev-vdW-DF2 against r²SCAN+rVV10": {"on_each_member's_sign": {"agree": 3, "disagree": 0}, "on_each_pair's_order": {"agree": 3, "disagree": 0}, "mean_difference": 0.363, "mean_absolute_difference_as_percent_of_the_mean_size": 19.9, "mean_absolute_difference_in_changes_between_members_as_percent_of_their_mean_size": 40.0}, "RPBE against r²SCAN+rVV10": {"on_each_member's_sign": {"agree": 1, "disagree": 1, "too_close_to_tell": 1}, "on_each_pair's_order": {"agree": 0, "disagree": 3}, "mean_difference": 1.83, "mean_absolute_difference_as_percent_of_the_mean_size": 100.0, "mean_absolute_difference_in_changes_between_members_as_percent_of_their_mean_size": 125.0}}}]}